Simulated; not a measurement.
{"formula": "La3Au2Si3", "space_group": "Cmcm", "property": "plasma frequency and Fermi velocity", "method": {"name": "r²SCAN", "program": "The DFT code and BoltzTraP2 26.3.1", "known_error": "In our tests on 28 metals, its plasma frequencies missed the measured ones by 13% in the median and were mostly too high, most of all in the magnets Fe and FeSn, at 1.7 and 2.6 times the measured."}, "notes": ["BoltzTraP2 interpolated the bands from 652 irreducible k-points. The sums over the Fermi surface are at 300 K, without spin–orbit coupling. The plasma frequency is Drude's, unscreened. All electrons are taken to have one mean free path λ, which isn't calculated. Correlations that make electrons heavier are left out."], "values": {"plasma_frequency_eV": 2.06, "rms_fermi_velocity_1e5_m_per_s": 2.17, "resistivity_times_mean_free_path_1e-16_ohm_m2": 27.0, "lowest_plasma_frequency_eV": 1.7, "highest_plasma_frequency_eV": 2.44, "resistivity_times_mean_free_path_along_best_axis_1e-16_ohm_m2": 19.6, "resistivity_times_mean_free_path_along_worst_axis_1e-16_ohm_m2": 38.7}, "structure": {"cell": {"a": 4.37, "b": 11.271, "c": 15.72}, "sites": [["La", "4c", 0, 0.0702, 0.25], ["La", "8f", 0, 0.3562, 0.096], ["Au", "8f", 0, 0.3536, 0.615], ["Si", "4c", 0, 0.788, 0.25], ["Si", "8f", 0, 0.0737, 0.0528]], "relaxed_in": "r²SCAN", "starting_structure": "a calculated one from the Alexandria database"}, "ground_state": {"method": "r²SCAN", "program": "dft", "energy_above_hull_meV_per_atom": 48, "magnetic_order": "none"}, "notes_on_the_results": {"notes": ["The plasma frequency is 2.44 eV along c, 1.99 along a and 1.70 along b, with a root mean square of 2.06. On their own k-mesh, these sums have 0.84 states per eV and atom at the Fermi level.", "The resistivity times λ is 19.6 × 10⁻¹⁶ Ω m² along c, 29.1 along a and 38.7 along b, with a harmonic mean of 27.0."]}, "run_times": {"this_property": ["r²SCAN single point with band energies, 7 runs (16 atoms, 120 k-points): from 17 s (bands at 50 k-points) to 71 s (bands at 652 k-points) on 16 vCPUs, summing to 5.8 min.", "BoltzTraP2, band interpolation and Boltzmann transport, 4 runs (16 atoms, 8 bands): from 2 s (114 irreducible k-points) to 4 s (652 irreducible k-points) on 4 vCPUs (AMD EPYC), summing to 12 s.", "Together these used 93 vCPU-minutes."]}}